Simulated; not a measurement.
{"formula": "Co3Ni2Pt3", "space_group": "Immm", "property": "relaxed structure and formation energy", "method": {"name": "r²SCAN", "program": "dft", "known_error": "On magnetic metals in our tests, it missed measured formation enthalpies by 0.08 eV per atom and volumes by 2% on average. Its competing phases and elements may have used any of our builds. Put on one zero, their energies agreed within 0.13 meV per atom in nine of ten, but about one magnetic run in fifty ended in another state."}, "notes": ["A learned potential took the relaxation's first steps, and DFT finished it. No distortion of lower symmetry was looked for, except any that an order of spins or orbitals brings, so the crystal may be unstable against one.", "The values with spin–orbit coupling rest on a further run, with no atom moved and the spins started along c. All the others leave it out.", "The hull is built from a list of measured and predicted phases of these elements, in the same method. Most of those were relaxed by a learned potential and then loosely by DFT, which in a few left the potential's cell as it was.", "In our tests the cohesive energies of 22 transition metals missed by 0.4 eV per atom on average, and a compound carries its elements' errors in proportion.", "The states at the Fermi level are averaged over about 0.1 eV.", "A label such as Co1 counts that element's sites, in the structure's order.", "The formation energy is relative to ferromagnetic fcc Co (lower in r²SCAN than its usual form), ferromagnetic fcc Ni and fcc Pt.", "Our list of phases has no other structure of this formula, so none was compared.", "r²SCAN puts the magnetic metals Cr, Fe and Co too low in energy beside many of their compounds, so one that has been made can seem unstable, most of all where that element is among its competing phases. In our tests, the formation energies of CoSb, Co₂P, Zr₂Co, HfCo₂, FeGe, FeSi and Cr₃Si lay about 0.1 to 0.2 eV per atom above measured ones, but those of Pt's alloys with Cr or Fe (CrPt₃, FePt, FePt₃ and Fe₃Pt) lay about as far below.", "r²SCAN can give a metal moments that are too large, or that the real one lacks, and can choose the wrong order."], "structure": {"cell": {"a": 3.676, "b": 3.743, "c": 14.785}, "sites": [["Co", "2a", 0, 0, 0], ["Co", "4j", 0.5, 0, 0.3697], ["Ni", "4i", 0, 0, 0.2509], ["Pt", "2c", 0.5, 0.5, 0], ["Pt", "4j", 0.5, 0, 0.1301]], "relaxed_in": "r²SCAN", "before_relaxation": {"source": "a calculated one from the Alexandria database", "space_group": "Immm", "cell": {"a": 3.69, "b": 3.769, "c": 14.89}, "sites": [["Co", "2a", 0, 0, 0], ["Co", "4j", 0.5, 0, 0.3706], ["Ni", "4i", 0, 0, 0.251], ["Pt", "2c", 0.5, 0.5, 0], ["Pt", "4j", 0.5, 0, 0.1294]]}}, "values": {"formation_energy_eV_per_atom": -0.101, "energy_above_hull_meV_per_atom": 28, "cohesive_energy_eV_per_atom": 5.17, "band_gap_eV": 0.0, "states_at_fermi_level_per_eV_per_atom": 0.74, "unenhanced_sommerfeld_coefficient_mJ_per_K2_per_mol_of_atoms": 1.74, "density_g_per_cm3": 14.36, "volume_Å3_per_atom": 12.72, "magnetic_order": "ferromagnetic", "kind_of_order_is_decided_in_this_method": true, "net_moment_μB_per_formula_unit": 8.76, "formation_energy_with_spin_orbit_eV_per_atom": -0.092, "band_gap_with_spin_orbit_eV": 0.0, "states_at_fermi_level_with_spin_orbit_per_eV_per_atom": 0.76, "dimensions_of_bonding": 3, "is_polar": false, "nearest_neighbours_Å": {"Co–Ni": 2.54, "Ni–Pt": 2.56, "Co–Pt": 2.62}, "neighbours": {"Co1": "8 Pt (4 at 2.62 and 4 at 2.66 Å) and 4 Co at 2.69 Å [cuboctahedron]", "Co2": "4 Ni (2 at 2.54 and 2 at 2.59 Å), 6 Pt (4 at 2.62 and 2 at 2.66 Å) and 2 Co at 2.69 Å [cuboctahedron]", "Ni": "4 Co (2 at 2.54 and 2 at 2.59 Å), 4 Pt (2 at 2.56 and 2 at 2.57 Å) and 4 Ni at 2.62 Å [cuboctahedron]", "Pt1": "8 Co (4 at 2.62 and 4 at 2.66 Å) and 4 Pt at 2.68 Å [cuboctahedron]", "Pt2": "4 Ni (2 at 2.56 and 2 at 2.57 Å), 6 Co (4 at 2.62 and 2 at 2.66 Å) and 2 Pt at 2.68 Å [cuboctahedron]"}, "lowest_mixture_of_other_formulas": [{"formula": "Co2NiPt", "space_group": "Cmcm", "share_of_atoms": 0.5, "formation_energy_eV_per_atom": -0.117, "structure_is_from": "our own calculations"}, {"formula": "Co2Ni3Pt5", "space_group": "C2/m", "share_of_atoms": 0.357, "formation_energy_eV_per_atom": -0.14, "structure_is_from": "Alexandria"}, {"formula": "Co3NiPt4", "space_group": "I4/mmm", "share_of_atoms": 0.143, "formation_energy_eV_per_atom": -0.14, "structure_is_from": "Alexandria"}], "energy_above_that_mixture_meV_per_atom": 28}, "run_times": {"relaxation_and_ground_state": ["The learned potential PET-OMat, first guess at the structure, which DFT may not use (8 atoms): 9 s on 4 vCPUs (AMD EPYC).", "r²SCAN single point, 11 runs (8 atoms): from 13 s (320 k-points, light settings) to 38 s (320 k-points, spin-polarised, light settings) on 4 vCPUs (Intel Xeon), summing to 5.1 min.", "r²SCAN single point, 17 runs (spin-polarised): from 6 s (16 atoms, 160 k-points, light settings) to 6.4 min (16 atoms, 200 k-points, light settings) on 16 vCPUs, summing to 16 min.", "r²SCAN relaxation, 4 runs (spin-polarised): from 10 s (8 atoms, 384 k-points, 6 steps) to 62 s (16 atoms, 200 k-points, 7 steps) on 16 vCPUs, summing to 1.9 min.", "r²SCAN single point (16 atoms, 200 k-points, spin-polarised, light settings): 3.5 min on 16 vCPUs (Intel Xeon).", "r²SCAN single point with band energies (8 atoms, 1,125 k-points, bands at 327 k-points, spin-polarised): 49 s on 16 vCPUs (Intel Xeon).", "r²SCAN single point with density of states (8 atoms, 243 k-points, 1,944-point k-mesh for the density of states, spin-polarised): 25 s on 16 vCPUs (AMD EPYC).", "r²SCAN+SOC single point with density of states (8 atoms, 243 k-points, 1,944-point k-mesh for the density of states): 83 s on 16 vCPUs (Intel Xeon).", "Together these used 6.7 vCPU-hours."]}}